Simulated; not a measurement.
{"formula": "GaS", "space_group": "P6_3/mmc", "property": "electronic permittivity and Born charges", "method": {"name": "HSE06 perturbation theory, with the ions held, on the structure from r²SCAN+rVV10", "program": "dft", "known_error": "In our tests of HSE06 on 19 crystals without moments, the electronic permittivity was typically 2% from the measured one, and at worst 35% too low."}, "notes": ["The indices and the reflectance, at normal incidence, hold well below the gap and above the vibrations, and the polarisability is by Clausius and Mossotti's relation. A single permittivity is a mean over directions, and the single index and the reflectance follow from the mean electronic permittivity. The principal indices are listed lowest first, and the birefringence is their spread.", "Tensors have x along a and y in the plane of a and b, and a Born tensor is that of the atom at its site's listed position, with a row for each direction of the field.", "The structure's stability wasn't tested in HSE06.", "The remaining notes are on the crystal's structure and ground state.", "The gap in r²SCAN+rVV10 is typically 20 to 30% too narrow, by our tests."], "values": {"electronic_permittivity": 5.75, "refractive_index": 2.4, "principal_refractive_indices": [2.176, 2.503, 2.503], "birefringence": 0.327, "reflectance_below_the_gap": 0.169, "electronic_polarisability_Å3_per_formula_unit": 6.3, "electronic_permittivity_tensor": [[6.27, 0, 0], [0, 6.27, 0], [0, 0, 4.73]], "born_charges_e": [{"site": "Ga", "mean": 1.87, "tensor": [[2.3, 0, 0], [0, 2.3, 0], [0, 0, 1.01]]}, {"site": "S", "mean": -1.87, "tensor": [[-2.3, 0, 0], [0, -2.3, 0], [0, 0, -1.01]]}]}, "measured": ["Measured: electronic permittivity 6.7 (hexagonal, in the basal plane).", "Measured: electronic permittivity 5.3 (hexagonal, along c).", "Measured: electronic permittivity 7.2 (in the basal plane, at 295 K, by far-infrared transmission, on a single crystal).", "Measured: refractive index 2.715 (at 633 nm)."], "structure": {"cell": {"a": 3.581, "c": 15.507}, "sites": [["Ga", "4e", 0, 0, 0.1714], ["S", "4f", "1/3", "2/3", 0.1024]], "relaxed_in": "r²SCAN+rVV10", "starting_structure": "a calculated one from the Materials Project"}, "ground_state": {"method": "r²SCAN+rVV10", "program": "dft", "energy_above_hull_meV_per_atom": 0, "magnetic_order": "none"}, "run_times": {"this_property": ["HSE06 single point (8 atoms, 50 k-points): 11 s on 16 vCPUs (AMD EPYC).", "HSE06 DFPT permittivity and Born charges with their ground state (8 atoms, 50 k-points, 784-point k-mesh for the field's response in a reduced basis, 16-point k-mesh for the exact exchange in that response): 16 min on 16 vCPUs (AMD EPYC).", "Together these used 4.4 vCPU-hours."]}}